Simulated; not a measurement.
{"formula": "Ba4PtGa3", "space_group": "Pmm2", "property": "orbital make-up of the electronic states", "method": {"name": "r²SCAN, with Löwdin's projections of the states", "program": "our DFT code", "known_error": "In our tests on 61 crystals, our DFT code and VASP agreed within 0.05 eV on a centre and 1 point on a share nine times in ten, but another choice of orbitals often changes a share by 10 to 60% of itself, and typically moves a centre by 0.1 eV, or by 0.3 for an early metal's d and 0.7 for a metal's p."}, "notes": ["Our DFT code projects the states on free atoms' orbitals, made orthogonal by Löwdin's method, and our own script averages over energy, so counts and shares are approximate.", "A shell's centre is the mean energy of the middle 80% of its filled states, over all its element's atoms, and its marks are the means around their 10% and 90% points. Its count includes its share of the bonds, so a formally empty shell has one too.", "Energies are from the Fermi level, and states are counted down to −12 eV, or −17 for Ba 5p, Ga 4s and Ga 4p. A shell may have gaps between its marks, so its centre is a mean and needn't be a level. Weight in a distant band can pull a mark far out, and the centre too.", "Densities of states are of both spins, and are converged to about 5%, except beside narrow peaks and in dips. Those at the Fermi level are averaged over about 0.1 eV, so beside a steep edge they take in its tail.", "The rest of the states lies in shells that aren't named, such as most elements' outer s, or in no orbital, as between the atoms. Most metals' empty p shells aren't projected on, so their neighbours' counts and shares take in part of that weight.", "The empty d shell of Ba is projected on for the shares, and not for the counts.", "The d shell of Ba is wide enough to take in part of the neighbours' states, so its weight at the Fermi level can be too high.", "These states are calculated without spin–orbit coupling, which would split Ba 5p and Pt 5d."], "values": {"filled_shells": {"Ba 5p": {"electrons_per_atom": 6.0, "centre_eV": -14.2, "lower_mark_eV": -14.6, "upper_mark_eV": -13.9}, "Pt 5d": {"electrons_per_atom": 9.3, "centre_eV": -3.02, "lower_mark_eV": -3.6, "upper_mark_eV": -2.3}, "Ga 4s": {"electrons_per_atom": 1.4, "centre_eV": -6.07, "lower_mark_eV": -7.6, "upper_mark_eV": -2.7}, "Ga 4p": {"electrons_per_atom": 2.8, "centre_eV": -1.75, "lower_mark_eV": -6.5, "upper_mark_eV": -0.3}}, "states_at_the_fermi_level_per_eV_per_atom": 0.98, "mean_states_per_eV_per_atom_in_ranges_from_the_fermi_level": {"−1.5 to 0 eV": 0.64, "−0.3 to 0 eV": 0.72, "0 to 0.3 eV": 0.94, "0 to 1.5 eV": 0.92}, "shares_at_the_fermi_level_percent": {"Ba 5d": 50, "Ga 4p": 35, "Pt 5d": 4, "Ga 4s": 1, "the rest": 10}, "states_at_the_fermi_level_per_eV_per_atom_of_its_element": {"Ba 5d": 0.98, "Pt 5d": 0.31, "Ga 4s": 0.027, "Ga 4p": 0.93}}, "structure": {"cell": {"a": 4.499, "b": 5.187, "c": 11.531}, "sites": [["Ba", "1a", 0, 0, 0], ["Ba", "1b", 0, 0.5, 0.4815], ["Ba", "1c", 0.5, 0, 0.7017], ["Ba", "1d", 0.5, 0.5, 0.1966], ["Pt", "1a", 0, 0, 0.2908], ["Ga", "1b", 0, 0.5, 0.7937], ["Ga", "1c", 0.5, 0, 0.3865], ["Ga", "1d", 0.5, 0.5, 0.8993]], "relaxed_in": "r²SCAN", "starting_structure": "a calculated one from the Alexandria database"}, "ground_state": {"method": "r²SCAN", "program": "our DFT code", "energy_above_hull_meV_per_atom": 44, "magnetic_order": "none"}, "notes_on_the_results": {"notes": ["Within 1.5 eV of the Fermi level the density of states, per eV and atom and averaged over about 0.1 eV, is highest (1.18) at +1.40 eV. Within 1.5 eV of the Fermi level it is lowest (0.48) at −0.90 eV."]}, "run_times": {"this_property": ["Our DFT code, r²SCAN single point with density of states, 2 runs (8 atoms, 168 k-points, 1,170-point k-mesh for the density of states): 41 to 44 s each on 16 vCPUs (AMD EPYC).", "Of these, the runs added for the analysis of the shells (methods run: r²SCAN) used 11 vCPU-minutes.", "Of these, the runs added for the analysis of the Fermi level (methods run: r²SCAN) used 12 vCPU-minutes.", "A calculation may also rest on runs that weren't added for it."]}}